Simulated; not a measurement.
{"formula": "CaZn2Si2", "space_group": "I4/mmm", "property": "phonon-limited electrical resistivity", "method": {"name": "An attempt at harmonic phonons and their coupling to the electrons by linear response in r²SCAN, without spin–orbit coupling", "program": "dft", "known_error": "In our tests, several metals that have been made had an imaginary phonon in PBEsol, and of the 48 that didn't, three had one in r²SCAN."}, "structure": {"cell": {"a": 4.204, "c": 10.121}, "sites": [["Ca", "2a", 0, 0, 0], ["Zn", "4d", 0, 0.5, 0.25], ["Si", "4e", 0, 0, 0.3844]], "relaxed_in": "r²SCAN", "starting_structure": "a calculated one from the Materials Project"}, "values": {"resistivity_300K_microohm_cm": null}, "ground_state": {"method": "r²SCAN", "program": "dft", "energy_above_hull_meV_per_atom": 10, "magnetic_order": "none"}, "notes_on_the_results": {"notes": ["No value is given. In r²SCAN it has an imaginary harmonic phonon, of 4.3i meV at Γ. The crystal may distort, or be held by its atoms' own motion, or the functional may be wrong. A mode this small can also come from too few k-points. Over the two modes of that frequency, Si has 57% of the atoms' mean square displacement and Zn 43%. That displacement is 100% in the plane of a and b. Of the mean square motion between Si and its nearest neighbours (Zn and Si), nearly all is across the bonds."]}, "run_times": {"this_property": ["r²SCAN single point, 2 runs (5 atoms): 4 s (128 k-points) and 9 s (972 k-points) on 4 vCPUs (AMD EPYC).", "r²SCAN relaxation (5 atoms, 512 k-points, 3 steps): 8 s on 4 vCPUs (AMD EPYC).", "r²SCAN DFPT electron–phonon coupling with its ground state, Boltzmann resistivity and Eliashberg equations, stopped early after an imaginary phonon (5 atoms, 432 k-points, 16-point q-mesh): 71 s on 16 vCPUs (AMD EPYC).", "Together these used 20 vCPU-minutes."]}}